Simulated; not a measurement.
{"formula": "MgPd2Pt", "space_group": "Fm-3m", "property": "Bader charges", "method": {"name": "r²SCAN, with Bader's analysis of the density", "program": "our DFT code", "known_error": "In our tests on over 100 crystals, our DFT code's and VASP's mean charges of an element differed by 0.01 e in the median, and by about 0.3 e at most, in perchlorates, where our DFT code's match a calculation with all the electrons."}, "notes": ["A Bader charge is not an oxidation state: in a salt it's usually smaller, and in an alloy it also counts how the atoms share the space.", "Our own script averages the atoms' charges, and gives any maximum of the density on a bond between two like atoms of a non-metal or metalloid to those atoms.", "Electrons between the atoms, as in an electride, count as an atom's unless the density has a maximum there.", "The values leave out spin–orbit coupling."], "structure": {"cell": {"a": 6.274}, "sites": [["Mg", "4a", 0, 0, 0], ["Pd", "8c", 0.25, 0.25, 0.25], ["Pt", "4b", 0.5, 0.5, 0.5]], "relaxed_in": "r²SCAN", "starting_structure": "a calculated one from the Alexandria database"}, "values": {"mean_charges_e": {"Mg": 1.62, "Pd": -0.51, "Pt": -0.61}, "mean_basin_volumes_Å3": {"Mg": 5.4, "Pd": 18.4, "Pt": 19.5}}, "ground_state": {"method": "r²SCAN", "program": "our DFT code", "energy_above_hull_meV_per_atom": 97, "magnetic_order": "none"}, "notes_on_the_results": {"notes": ["The remaining notes are on the crystal's structure and ground state.", "Another structure of this formula, one from OQMD in space group P4/mmm, lies 94 meV per atom below the crystal."]}, "run_times": {"this_property": ["Our DFT code, r²SCAN single point with Bader charges (4 atoms, 15×15×15 k-mesh): 13 s on 4 vCPUs (Intel Xeon)."]}}